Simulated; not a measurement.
{"material": "amorphous SiO₂/largely crystalline HfO₂ with an oxide layer of 75% Ge and 25% Nb", "family": "dipole layers between amorphous silica and largely crystalline hafnia", "design": {"dopant": "Nb", "codopant": "Ge", "share": 75}, "added_cations_1e14_per_cm2": {"Ge": 5.44, "Nb": 1.81}, "method": "Learned potentials made this structure. NEP89 quenched the two films, and PET-MAD relaxed them, and then, with every mass set to 25 u, melted the middle of the stack at 5000 K, held it at 3200 K for 4.5 ps, cooled it to 1400 K in 9 ps and then to 100 K, and relaxed it. r²SCAN at 500 eV (PAW, Γ point, dipole correction) then relaxed it for up to 12 steps, towards 0.12 eV/Å. Atoms tagged 0 stayed where the potentials put them, and those tagged 2 moved as one body. The undoped stacks' and crystalline oxides' values were calculated beforehand in the DFT code, with the same PAW files. A threshold shift is the vacuum step of a blank, which is the same stack with a layer of HfO₂, less this stack's.", "check_against_measurements": "This method missed its check: for six elements, differences between mean shifts were 0.32 V off, where 0.25 was allowed and predicting no change gives 0.44. That supports a large change's direction, and not its size. The other quantities are unchecked. No measured shift was compared for Ge. No measured shift was compared for Nb.", "limits": "There is no silicon channel, gate metal or fixed charge, and the layer was put at the interface by hand. The potentials have no explicit long-range electrostatics. PET-MAD's energies favour large dipoles more than r²SCAN's do, so it probably exaggerates differences between layers. The slab's free faces can set its gap. The melt's height is fixed by an assumed volume for each oxide, which the added thickness mostly repeats.", "note": "This is one small glass. Its step scatters from glass to glass by 0.6 to 1.2 V, depending on the layer, so only the mean of many is a prediction. A state's shares are as the DFT code divides it among the atoms, and another division would give other shares.", "zero_of_the_shifts": "The blank only adds HfO₂ to HfO₂, which should shift nothing, yet its vacuum step lies 0.26 ± 0.05 V from that of the stack with no layer, for an unknown cause. So the zero of these shifts is unsure by about that much, and those from the blank were mostly more negative than the measured ones. This layer's mean shift is negative from the blank and positive from the stack with no layer, so the calculation doesn't show which way it moves a threshold.", "threshold_shift_of_all_cells_V": {"mean": -0.084, "standard_error": 0.078, "cells": 128, "mean_from_the_stack_with_no_layer": 0.18}, "r2SCAN": {"vacuum_step_hafnia_less_silica_eV": -1.883, "slab_gap_eV": 3.477, "highest_filled_state_shares": {"O": 0.96, "Si": 0.0, "Hf": 0.03, "Nb": 0.0, "Ge": 0.01}, "lowest_empty_state_shares": {"O": 0.34, "Si": 0.0, "Hf": 0.05, "Nb": 0.6, "Ge": 0.01}, "threshold_shift_V": 0.324, "largest_force_left_eV_per_angstrom": 0.115, "dopants": {"Ge": {"effective_coordination_number": 4.13, "oxygen_bond_angstrom": 1.779, "share_of_its_oxygens_on_Si": 0.36, "share_of_its_oxygens_on_Hf": 0.41}, "Nb": {"effective_coordination_number": 4.25, "oxygen_bond_angstrom": 1.891, "share_of_its_oxygens_on_Si": 0.0, "share_of_its_oxygens_on_Hf": 0.7}}, "Si_O_Si_bridges": 42, "oxygens_on_one_Si": 12, "O_O_bonds": 0}, "structure_from_the_learned_potentials": {"cell_angstrom": [10.5, 10.5, 29.0], "elements": "O O Si O O O O Si Si O O Si O O O Si O O Si Si Si O O Si O O O Si O O Si Si O O O O O Si Si O O O Si Si O O Si O O Si O O O O O O O O O Si O Si Si O O O O Si Si O O Si O Hf O Hf O Hf Hf O O Hf Hf O O O O Hf O O O O O O O Hf O Hf O Hf O Hf O O Hf O O Hf O O O Hf O Hf O O O O O Hf O O O Hf O O O O Hf Hf O Hf Hf Hf O O O Hf O O O O O Hf O Nb O Ge O O Ge O O Ge O O Nb O O O O Ge O O Ge Ge O O O", "tags": "0111010001010011100100100000110011000100101011101110101000011010111101111122111211212222112221121111121221112222222211111211121212211212222112221111111111111111111111111", "positions_angstrom": [[2.293, 9.936, 6.994], [7.844, 0.575, 9.77], [4.184, 1.85, 13.964], [3.143, 5.169, 10.68], [10.026, 10.475, 7.199], [3.049, 8.329, 16.442], [7.614, 9.796, 5.89], [3.198, 8.731, 6.4], [0.568, 2.601, 8.467], [2.449, 4.64, 13.938], [9.346, 1.275, 5.102], [4.661, 1.933, 11.034], [1.461, 1.271, 8.475], [9.196, 4.045, 5.234], [5.797, 3.004, 11.442], [6.782, 6.045, 9.529], [2.685, 1.785, 14.597], [6.15, 9.936, 8.046], [1.002, 10.329, 7.894], [7.21, 3.761, 11.377], [3.392, 6.002, 7.276], [3.493, 7.612, 7.553], [7.342, 4.782, 12.628], [0.441, 7.893, 5.6], [5.853, 1.203, 6.084], [0.282, 7.858, 7.241], [1.754, 5.787, 7.342], [6.083, 5.442, 6.542], [8.069, 6.991, 9.867], [5.258, 0.543, 10.407], [0.398, 6.431, 8.052], [9.341, 2.633, 6.023], [7.258, 4.544, 9.946], [3.667, 2.666, 9.99], [2.081, 8.043, 5.328], [0.166, 2.857, 6.925], [4.703, 9.292, 5.918], [3.037, 4.068, 9.502], [6.062, 10.117, 6.43], [10.09, 9.16, 5.018], [4.57, 5.746, 12.801], [6.029, 2.026, 8.545], [4.18, 6.238, 11.325], [9.2, 10.286, 5.794], [0.789, 9.463, 9.243], [1.49, 3.776, 9.105], [0.317, 9.713, 10.767], [9.614, 5.577, 7.456], [10.078, 0.615, 11.068], [4.06, 4.881, 14.072], [9.703, 2.48, 9.3], [6.267, 6.156, 7.984], [3.424, 9.468, 13.816], [4.55, 5.86, 6.075], [1.624, 9.761, 11.695], [10.116, 6.56, 5.088], [7.469, 5.895, 5.768], [5.995, 3.833, 6.545], [8.076, 2.392, 7.003], [6.334, 0.568, 9.204], [3.95, 1.497, 12.4], [9.087, 5.544, 5.879], [8.972, 1.565, 10.4], [3.85, 4.76, 8.246], [9.803, 8.512, 11.141], [3.439, 7.682, 11.367], [5.515, 6.46, 10.446], [9.506, 7.009, 10.647], [6.465, 2.39, 7.028], [8.346, 2.605, 11.465], [0.219, 6.561, 9.628], [8.049, 8.22, 15.367], [7.823, 2.422, 19.1], [8.224, 0.441, 19.724], [4.59, 0.515, 21.972], [8.082, 1.776, 23.551], [1.112, 4.44, 18.649], [1.064, 6.05, 19.82], [3.035, 3.547, 18.607], [6.328, 2.928, 23.98], [4.446, 5.676, 15.408], [2.864, 8.53, 18.391], [9.828, 4.362, 22.449], [9.924, 1.745, 20.181], [4.589, 5.764, 21.967], [9.835, 0.486, 23.925], [1.078, 0.52, 21.968], [4.584, 7.024, 23.548], [10.438, 2.114, 15.489], [0.989, 9.981, 15.511], [9.837, 8.177, 23.978], [8.085, 8.492, 22.165], [4.586, 8.491, 22.16], [6.187, 7.288, 20.52], [6.565, 0.038, 17.117], [4.582, 1.776, 23.551], [4.962, 2.417, 18.968], [1.609, 3.316, 15.094], [1.096, 7.342, 18.203], [4.66, 6.162, 19.918], [6.484, 3.767, 17.085], [1.079, 1.777, 23.55], [9.608, 6.029, 11.923], [1.079, 3.244, 22.158], [1.081, 7.027, 23.545], [2.795, 9.852, 20.28], [2.724, 1.87, 19.803], [9.889, 3.32, 18.939], [6.338, 0.486, 23.923], [4.582, 3.238, 22.156], [2.831, 5.735, 23.91], [9.834, 9.614, 22.452], [8.077, 5.77, 21.968], [2.83, 4.357, 22.446], [8.079, 3.243, 22.16], [1.073, 5.768, 21.965], [4.526, 4.955, 18.266], [2.91, 7.168, 19.901], [6.353, 0.0, 20.297], [9.913, 8.54, 18.29], [5.027, 7.444, 18.109], [2.832, 8.174, 23.976], [2.945, 4.689, 20.345], [4.472, 0.641, 19.88], [9.714, 4.706, 20.327], [6.332, 5.735, 23.924], [9.76, 7.178, 19.81], [6.332, 8.176, 23.982], [5.84, 5.845, 16.79], [6.337, 9.61, 22.454], [8.09, 0.519, 21.97], [1.108, 0.642, 19.843], [7.863, 6.478, 19.97], [6.33, 4.361, 22.451], [0.835, 1.896, 18.051], [9.829, 2.928, 23.978], [2.832, 0.485, 23.919], [8.083, 7.024, 23.552], [2.831, 2.926, 23.976], [7.397, 5.924, 18.204], [9.875, 9.755, 20.207], [1.084, 8.494, 22.154], [9.828, 5.736, 23.92], [2.835, 9.61, 22.451], [2.616, 3.538, 16.681], [8.172, 3.757, 15.683], [9.226, 3.908, 17.166], [6.756, 0.503, 15.437], [9.264, 8.156, 16.442], [7.655, 1.994, 15.249], [8.661, 5.705, 13.364], [7.717, 8.771, 18.806], [6.347, 4.563, 20.221], [6.171, 8.89, 17.804], [1.202, 9.865, 18.183], [5.231, 0.834, 14.68], [0.209, 0.722, 16.667], [4.564, 9.805, 18.396], [9.261, 0.171, 17.726], [7.772, 9.73, 14.767], [1.595, 7.741, 13.793], [2.268, 8.845, 15.025], [6.655, 7.871, 16.258], [4.744, 3.382, 14.107], [2.564, 8.592, 12.535], [6.396, 3.436, 18.8], [7.188, 5.262, 15.306], [9.5, 4.51, 14.39], [8.311, 7.28, 14.065]]}, "structure_after_r2SCAN": {"cell_angstrom": [10.5, 10.5, 29.0], "elements": "O O Si O O O O Si Si O O Si O O O Si O O Si Si Si O O Si O O O Si O O Si Si O O O O O Si Si O O O Si Si O O Si O O Si O O O O O O O O O Si O Si Si O O O O Si Si O O Si O Hf O Hf O Hf Hf O O Hf Hf O O O O Hf O O O O O O O Hf O Hf O Hf O Hf O O Hf O O Hf O O O Hf O Hf O O O O O Hf O O O Hf O O O O Hf Hf O Hf Hf Hf O O O Hf O O O O O Hf O Nb O Ge O O Ge O O Ge O O Nb O O O O Ge O O Ge Ge O O O", "tags": "0111010001010011100100100000110011000100101011101110101000011010111101111122111211212222112221121111121221112222222211111211121212211212222112221111111111111111111111111", "positions_angstrom": [[2.293, 9.936, 6.994], [7.819, 0.566, 9.776], [4.026, 1.748, 13.964], [3.086, 5.166, 10.67], [10.026, 10.475, 7.199], [2.773, 8.137, 16.52], [7.614, 9.796, 5.89], [3.198, 8.731, 6.4], [0.568, 2.601, 8.467], [2.296, 4.516, 13.961], [9.346, 1.275, 5.102], [4.604, 1.88, 11.039], [1.461, 1.271, 8.475], [9.196, 4.045, 5.234], [5.762, 2.908, 11.486], [6.729, 5.997, 9.545], [2.514, 1.698, 14.569], [6.15, 9.936, 8.046], [1.002, 10.329, 7.894], [7.153, 3.693, 11.371], [3.392, 6.002, 7.276], [3.493, 7.612, 7.553], [7.269, 4.714, 12.622], [0.441, 7.893, 5.6], [5.853, 1.203, 6.084], [0.282, 7.858, 7.241], [1.754, 5.787, 7.342], [6.083, 5.442, 6.542], [8.027, 6.914, 9.905], [5.211, 0.512, 10.384], [0.398, 6.431, 8.052], [9.341, 2.633, 6.023], [7.166, 4.477, 9.94], [3.648, 2.665, 9.996], [2.081, 8.043, 5.328], [0.166, 2.857, 6.925], [4.703, 9.292, 5.918], [3.024, 4.064, 9.495], [6.062, 10.117, 6.43], [10.09, 9.16, 5.018], [4.479, 5.599, 12.831], [6.029, 2.026, 8.545], [4.138, 6.178, 11.373], [9.2, 10.286, 5.794], [0.784, 9.463, 9.246], [1.48, 3.778, 9.097], [0.285, 9.667, 10.767], [9.614, 5.577, 7.456], [10.051, 0.573, 11.076], [3.904, 4.759, 14.094], [9.708, 2.453, 9.307], [6.267, 6.156, 7.984], [3.261, 9.349, 13.939], [4.55, 5.86, 6.075], [1.578, 9.674, 11.716], [10.116, 6.56, 5.088], [7.469, 5.895, 5.768], [5.995, 3.833, 6.545], [8.076, 2.392, 7.003], [6.311, 0.566, 9.204], [3.857, 1.424, 12.383], [9.087, 5.544, 5.879], [8.961, 1.538, 10.397], [3.85, 4.76, 8.246], [9.761, 8.468, 11.121], [3.429, 7.63, 11.488], [5.468, 6.4, 10.481], [9.471, 6.953, 10.661], [6.465, 2.39, 7.028], [8.332, 2.582, 11.458], [0.189, 6.53, 9.633], [7.835, 8.05, 15.419], [7.566, 2.268, 19.148], [7.963, 0.312, 19.78], [4.33, 0.36, 22.038], [7.822, 1.621, 23.616], [0.863, 4.293, 18.73], [0.799, 5.899, 19.886], [2.781, 3.375, 18.661], [6.068, 2.772, 24.045], [4.256, 5.555, 15.44], [2.593, 8.373, 18.463], [9.568, 4.207, 22.514], [9.662, 1.617, 20.269], [4.33, 5.609, 22.032], [9.575, 0.331, 23.991], [0.819, 0.365, 22.033], [4.324, 6.869, 23.614], [10.257, 1.985, 15.575], [0.805, 9.869, 15.571], [9.578, 8.022, 24.044], [7.826, 8.337, 22.23], [4.327, 8.336, 22.225], [5.93, 7.105, 20.583], [6.275, -0.161, 17.134], [4.323, 1.622, 23.617], [4.72, 2.221, 19.007], [1.406, 3.194, 15.09], [0.825, 7.195, 18.29], [4.419, 5.978, 19.961], [6.272, 3.574, 17.098], [0.82, 1.622, 23.615], [9.56, 5.987, 11.96], [0.819, 3.089, 22.224], [0.821, 6.872, 23.61], [2.525, 9.694, 20.343], [2.476, 1.702, 19.848], [9.638, 3.172, 18.996], [6.079, 0.331, 23.988], [4.322, 3.083, 22.222], [2.572, 5.58, 23.976], [9.575, 9.459, 22.517], [7.818, 5.615, 22.033], [2.571, 4.202, 22.511], [7.82, 3.088, 22.226], [0.814, 5.612, 22.03], [4.323, 4.732, 18.317], [2.667, 6.994, 19.946], [6.104, -0.138, 20.365], [9.648, 8.388, 18.364], [4.804, 7.236, 18.148], [2.572, 8.019, 24.042], [2.708, 4.512, 20.401], [4.222, 0.472, 19.939], [9.452, 4.563, 20.387], [6.073, 5.58, 23.99], [9.501, 7.042, 19.896], [6.072, 8.021, 24.047], [5.646, 5.647, 16.825], [6.078, 9.455, 22.519], [7.83, 0.364, 22.035], [0.84, 0.494, 19.911], [7.616, 6.307, 20.042], [6.071, 4.206, 22.516], [0.566, 1.74, 18.148], [9.57, 2.773, 24.044], [2.572, 0.33, 23.984], [7.824, 6.869, 23.618], [2.571, 2.771, 24.042], [7.17, 5.712, 18.29], [9.617, 9.621, 20.261], [0.824, 8.339, 22.22], [9.569, 5.581, 23.986], [2.575, 9.455, 22.517], [2.336, 3.37, 16.732], [8.004, 3.597, 15.709], [8.999, 3.782, 17.221], [6.547, 0.337, 15.478], [9.043, 8.014, 16.502], [7.509, 1.796, 15.352], [8.587, 5.6, 13.371], [7.457, 8.611, 18.868], [6.084, 4.373, 20.285], [5.925, 8.698, 17.845], [0.935, 9.718, 18.238], [5.055, 0.721, 14.688], [-0.031, 0.572, 16.737], [4.323, 9.602, 18.486], [8.992, 0.03, 17.768], [7.529, 9.544, 14.806], [1.417, 7.642, 13.808], [2.059, 8.709, 15.089], [6.454, 7.67, 16.306], [4.598, 3.269, 14.147], [2.458, 8.499, 12.604], [6.13, 3.278, 18.823], [7.022, 5.098, 15.35], [9.356, 4.375, 14.422], [8.156, 7.122, 14.126]]}, "run_times": ["melt and quench of 2 cells with the learned potential PET-MAD, 64 runs (169 atoms): 3,325 to 6,371 s each on 4 vCPUs (AMD EPYC, Intel Xeon).", "r²SCAN relaxation, 128 runs (169 atoms): 109 to 1,990 s each on 16 vCPUs (AMD EPYC, Intel Xeon).", "HSE06 single point, 4 runs (169 atoms): 419 to 728 s each on 16 vCPUs (AMD EPYC, Intel Xeon)."]}